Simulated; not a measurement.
{"series": "The residual resistivity of NiAl (CsCl type) with Ni on sites of Al", "what_changes": "their number", "about": "These values are gathered from the members' own records, and the series may have further members that aren't given here. A pair of members is compared in the methods that have both. The methods disagree on it if two put it in opposite orders, each by more than any stated margin, and it's otherwise too close to tell if one is within that margin. Signs are counted likewise. A percentage is null where the mean size is within the margin. Agreement between methods doesn't show that they're right.", "quantities": [{"quantity": "the residual resistivity, in µΩ·cm", "methods_and_checks": ["The Kubo–Greenwood formula on plane-wave DFT in VASP, with our own extrapolation from an added scattering rate η to none, in three random supercells of about 200 sites, with their atoms at rest after relaxations by a learned potential and then PBEsol. The cells' scatter leaves a value unsure by several per cent or more, in all the methods alike, so close members' order is unsure. We didn't calculate whether a crystal would hold so much disorder. We compared about 680 of our results with about 3 defects for each 100 sites, in PBEsol, with the dilute limit by another method and program, which they needn't match exactly. In hosts with ample carriers, about 530 defects with no spin gave a median of 0.99 times that limit, with four fifths between 0.78 and 1.22 times, and all between 0.3 and 2.5. Another 70 weak scatterers, whose limit is under 5 µΩ·cm, gave 0.8 to 2.3 times, and 34 that were run with spin 0.2 to 1.9. In semimetals and other hosts with few carriers, 46 gave 0.1 to 3.3 times. That leaves out the cases that we call unresolved and ten whose guests lay in another place, and no larger amount was compared. The functionals share these errors, so their spread is no bound on them. This method narrowly passed its lab check on crystals. r²SCAN (or PBEsol, for three with moments) was off by a factor of 1.32 on average, where our limit for passing is 1.35, against the measured residual resistivities of 21 crystals with 2 to 26% of vacancies or solutes. It gave 0.6 to 1.3 times the measured value, but 3.5 times for one nitride whose perfect crystal is unstable. It put in the right order all ten pairs that differ only in amount, and whose measured values differ by over 20%. None had interstitials or exchanged atoms, and none was of NiAl, TiN, Ru, Mo, Rh or Ir."], "members": [{"member": "2.8 for each 100 of all its sites, which is 6% of its Al sites", "r²SCAN": 10.3, "PBEsol": 10.2, "LDA": 10.0}, {"member": "6.1 for each 100 of all its sites, which is 12% of its Al sites", "r²SCAN": 18.9, "PBEsol": 18.4, "LDA": 18.1}, {"member": "11.8 for each 100 of all its sites, which is 24% of its Al sites", "note": "A cell changed its shape by 7%, which a film's surroundings might not allow. So it may no longer have the named structure.", "r²SCAN": 36.3, "PBEsol": 34.9, "LDA": 34.2}], "agreement": {"margin": 2.0, "all methods": {"on_each_member's_sign": {"agree": 3, "disagree": 0}, "on_each_pair's_order": {"agree": 3, "disagree": 0}}, "PBEsol against r²SCAN": {"on_each_member's_sign": {"agree": 3, "disagree": 0}, "on_each_pair's_order": {"agree": 3, "disagree": 0}, "mean_difference": -0.667, "mean_absolute_difference_as_percent_of_the_mean_size": 3.1, "mean_absolute_difference_in_changes_between_members_as_percent_of_their_mean_size": 5.0}, "LDA against r²SCAN": {"on_each_member's_sign": {"agree": 3, "disagree": 0}, "on_each_pair's_order": {"agree": 3, "disagree": 0}, "mean_difference": -1.07, "mean_absolute_difference_as_percent_of_the_mean_size": 4.9, "mean_absolute_difference_in_changes_between_members_as_percent_of_their_mean_size": 6.9}}}]}